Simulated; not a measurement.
{"formula": "BaAg2GaTe4", "space_group": "I-42m", "property": "Bader charges", "method": {"name": "r²SCAN+rVV10, with Bader's analysis of the density", "program": "our DFT code", "known_error": "In our tests on over 100 crystals, our DFT code's and VASP's mean charges of an element differed by 0.01 e in the median, and by about 0.3 e at most, in perchlorates, where our DFT code's match a calculation with all the electrons."}, "notes": ["A Bader charge is not an oxidation state: in a salt it's usually smaller, and in an alloy it also counts how the atoms share the space.", "Our own script averages the atoms' charges, and gives any maximum of the density on a bond between two like atoms of a non-metal or metalloid to those atoms.", "Electrons between the atoms, as in an electride, count as an atom's unless the density has a maximum there.", "The values leave out spin–orbit coupling."], "structure": {"cell": {"a": 7.615, "c": 8.569}, "sites": [["Ag", "4d", 0, 0.5, 0.25], ["Ba", "2a", 0, 0, 0], ["Ga", "2b", 0, 0, 0.5], ["Te", "8i", 0.2016, 0.2016, 0.3303]], "relaxed_in": "r²SCAN+rVV10", "starting_structure": "a calculated one from the Alexandria database"}, "values": {"mean_charges_e": {"Ag": 0.18, "Ba": 1.42, "Ga": 0.69, "Te": -0.62}, "mean_basin_volumes_Å3": {"Ag": 24.8, "Ba": 27.8, "Ga": 16.8, "Te": 38.6}}, "ground_state": {"method": "r²SCAN+rVV10", "program": "our DFT code", "energy_above_hull_meV_per_atom": 45, "magnetic_order": "none"}, "run_times": {"this_property": ["Our DFT code, r²SCAN+rVV10 single point with Bader charges (8 atoms, 7×7×7 k-mesh): 39 s on 4 vCPUs (AMD EPYC)."]}}